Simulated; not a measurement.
{"formula": "Mg3Au4Zn", "space_group": "P4/mmm", "property": "orbital make-up of the electronic states", "method": {"name": "r²SCAN, with Löwdin's projections of the states", "program": "our DFT code", "known_error": "In our tests on 61 crystals, our DFT code and VASP agreed within 0.05 eV on a centre and 1 point on a share nine times in ten, but another choice of orbitals often changes a share by 10 to 60% of itself, and typically moves a centre by 0.1 eV, or by 0.3 for an early metal's d and 0.7 for a metal's p."}, "notes": ["Our DFT code projects the states on free atoms' orbitals, made orthogonal by Löwdin's method, and our own script averages over energy, so counts and shares are approximate.", "A shell's centre is the mean energy of the middle 80% of its filled states, over all its element's atoms, and its marks are the means around their 10% and 90% points. Its count includes its share of the bonds, so a formally empty shell has one too.", "In our tests against measurement (in arXiv:1505.05245 and arXiv:2007.11150), r²SCAN put the d states of Zn and Cd 1.6 to 3.2 eV too high.", "Energies are from the Fermi level, and states are counted down to −12 eV, or −17 for Zn 3d. A shell may have gaps between its marks, so its centre is a mean and needn't be a level. Weight in a distant band can pull a mark far out, and the centre too.", "Densities of states are of both spins, and are converged to about 5%, except beside narrow peaks and in dips. Those at the Fermi level are averaged over about 0.1 eV, so beside a steep edge they take in its tail.", "These states are calculated without spin–orbit coupling, which would split Au 5d."], "caution": "Some of these results are doubtful; see the notes after them.", "values": {"filled_shells": {"Au 5d": {"electrons_per_atom": 9.8, "centre_eV": -5.09, "lower_mark_eV": -6.3, "upper_mark_eV": -3.9}, "Zn 3d": {"electrons_per_atom": 10.0, "centre_eV": -7.9, "lower_mark_eV": -8.2, "upper_mark_eV": -6.8}}, "states_at_the_fermi_level_per_eV_per_atom": 0.25, "mean_states_per_eV_per_atom_in_ranges_from_the_fermi_level": {"−1.5 to 0 eV": 0.27, "−0.3 to 0 eV": 0.26, "0 to 0.3 eV": 0.25, "0 to 1.5 eV": 0.26}, "shares_at_the_fermi_level_percent": {"Au 5d": 9, "the rest": 90}, "states_at_the_fermi_level_per_eV_per_atom_of_its_element": {"Au 5d": 0.047, "Zn 3d": 0.004}}, "structure": {"cell": {"a": 3.263, "c": 12.778}, "sites": [["Mg", "1a", 0, 0, 0], ["Mg", "2g", 0, 0, 0.2562], ["Au", "2h", 0.5, 0.5, 0.1287], ["Au", "2h", 0.5, 0.5, 0.3833], ["Zn", "1b", 0, 0, 0.5]], "relaxed_in": "r²SCAN", "starting_structure": "a calculated one from the Alexandria database"}, "ground_state": {"method": "r²SCAN", "program": "our DFT code", "energy_above_hull_meV_per_atom": 4, "magnetic_order": "none"}, "notes_on_the_results": {"notes": ["Within 1.5 eV of the Fermi level the density of states, per eV and atom and averaged over about 0.1 eV, is highest (0.28) at −1.25 eV. Within 1.5 eV of the Fermi level it is lowest (0.23) at the upper end of that range.", "The rest of the states lies in shells that aren't named, such as most elements' outer s, or in no orbital, as between the atoms. At the Fermi level it is so large that the named shells are a poor description. Most metals' empty p shells aren't projected on, so their neighbours' counts and shares take in part of that weight."]}, "run_times": {"this_property": ["Our DFT code, r²SCAN single point with density of states (8 atoms, 363 k-points, 2,400-point k-mesh for the density of states): 13 s on 16 vCPUs (AMD EPYC)."]}}